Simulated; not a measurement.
{"formula": "CsAu2As", "space_group": "Cmcm", "property": "refractive index and optical absorption", "method": {"name": "r²SCAN+rVV10 by independent particles, moved to HSE06's gap, without excitons, local fields, phonons or spin–orbit coupling", "program": "dft", "known_error": "In our tests on 54 crystals with direct gaps over 1.2 eV, it missed the refractive index measured below the gap by 3% on average, while Abbe numbers were about a quarter too high, and absorption near the edge was often only half the measured."}, "notes": ["If p, d or f levels of Au form a band edge, spin–orbit coupling mixes them, which can shrink the spread between polarisations.", "The onsets share the error of HSE06's gap. In our tests on 150 semiconductors to which it gave 1 to 4 eV, HSE06 missed the measured gap by 0.3 eV on average, and was up to about 1 eV too narrow in ionic ones."], "caution": "The crystal's structure or ground state is in some doubt; see the notes after the results.", "structure": {"cell": {"a": 4.737, "b": 14.576, "c": 7.412}, "sites": [["Cs", "4c", 0, 0.3639, 0.25], ["Au", "4a", 0, 0, 0], ["Au", "4c", 0, 0.6513, 0.25], ["As", "4c", 0, 0.1103, 0.25]], "relaxed_in": "r²SCAN+rVV10", "starting_structure": "a calculated one from the Alexandria database"}, "values": {"refractive_index_at_long_wavelengths": 2.76, "electronic_permittivity": 7.74, "refractive_index_at_589_nm": 3.25, "refractive_index_at_589_nm_by_polarisation": {"along a": 4.21, "along b": 2.67, "along c": 2.87}, "birefringence_at_long_wavelengths": 0.794, "birefringence_at_589_nm": 1.539, "abbe_number": null, "onset_of_direct_absorption_at_1_per_μm_eV": 1.67, "onset_above_band_gap_eV": 0.17, "onset_of_direct_absorption_at_10_per_μm_eV": 2.03, "direct_absorption_at_589_nm_per_μm": 12, "efficiency_of_an_ideal_solar_cell_0.5_μm_thick_by_direct_absorption_percent": 25.5}, "ground_state": {"method": "r²SCAN+rVV10", "program": "dft", "energy_above_hull_meV_per_atom": 56, "magnetic_order": "none"}, "notes_on_the_results": {"notes": ["Every transition is moved up by 0.50 eV, which makes the least direct gap 1.67 eV, as in HSE06. The band gap in HSE06 is 1.50 eV, and without phonons nothing is absorbed between the two.", "The transition across r²SCAN+rVV10's least direct gap, at Γ, is allowed: its Kane energy 2|p|²/m is 4.42 eV, as a mean over polarisations (13 along a, 0.00 along b and 0.00 along c).", "Some polarisation reaches 1 per μm at 1.67 eV, and at 1.80 eV all of them do, a spread of 0.14 eV. By axis, it is first reached at 1.67 eV along a, 1.80 eV along b and 1.80 eV along c.", "Up to 9 eV, the mean ε₂, smoothed by 0.1 eV, has peaks of 7.5 at 2.9 eV and 11 at 4.4 eV.", "Light of 589 nm lies above the direct gap, so the index there is the real part of a complex one, which we haven't tested and which can change fast with the wavelength. The mean index doesn't rise from 656 nm to 486, where it is 3.31 and 3.19, so it has no Abbe number.", "The mean indices, the absorption, its onsets and the efficiency are from n and k averaged over the three principal polarisations, whose permittivities are the eigenvalues of the complex tensor. The electronic permittivity is the mean of those eigenvalues in the static limit, and so needn't be the mean index squared. At 589 nm the three polarisations have indices of 2.67, 2.87 and 4.21, and coefficients 4πk/λ of 5.3, 3.4 and 27 per μm. Where the polarisations differ much, a real film or powder can be far from their mean, depending on its grains' size and orientation.", "Sunlight (AM1.5G) offers 28.9 mA/cm² above the band gap of 1.50 eV, of which a film 500 nm thick on a mirror, with no reflection at its front, absorbs 23.1 by direct transitions. With only the radiative loss of a perfect absorber with that gap, a film's efficiency would be 25.5%.", "The remaining notes are on the crystal's structure and ground state.", "Another structure of this formula, one from our own calculations in space group Pnma, lies 28 meV per atom below the crystal.", "At its size, the gap in r²SCAN+rVV10 is typically 20 to 40% too narrow, by our tests, and can be under half the real one."]}, "run_times": {"this_property": ["HSE06 single point with band energies (8 atoms, 72 k-points, bands at 4 k-points): 29 s on 16 vCPUs (Intel Xeon).", "r²SCAN+rVV10 single point with independent-particle optics (8 atoms, 72 k-points, 107 bands, k·p interpolation between the k-points): 66 s on 4 vCPUs (Intel Xeon).", "r²SCAN+rVV10 single point with independent-particle optics (8 atoms, 72 k-points, 1 k-point for the optics, 14 empty bands): 29 s on 4 vCPUs (Intel Xeon).", "Together these used 14 vCPU-minutes."]}}